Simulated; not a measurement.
{"formula": "Ba8HfTi7O24", "space_group": "I4mm", "property": "Seebeck coefficient against doping and temperature", "of": {"carriers": "electrons"}, "method": {"name": "Boltzmann equation at a constant relaxation time, on r²SCAN's bands with spin–orbit coupling", "program": "The DFT code and BoltzTraP2 26.3.1", "known_error": "In our only tests with gaps over 1 eV in r²SCAN, on three oxides and TiCoSb, whose gaps reach 2.2 eV, it fell short of all 14 measured coefficients, typically by a third. Our checks add no k-points between the lines that a note describes, so a value can occasionally be off by several times what they show, above all where many bands cross near an edge, as in a supercell."}, "notes": ["But for a few atoms, the crystal's cell is nearly 8 copies of a smaller one. The smaller cell's bands and phonon branches are folded into this one's zone, so a gap may be direct, or a state or mode lie at Γ, only by that folding.", "Each mass is that of one parabolic band with as many electrons and the same conductivity or Seebeck coefficient.", "While one sign of carrier conducts, the coefficient depends on how the relaxation time changes with energy, and not on its length. The second set of values has scattering in proportion to the density of states, which in doped crystals missed measurements by more, nearly always falling short, and sometimes had the wrong sign.", "The highest power factor is sought among the dopings of 10¹⁷ to 10²¹ per cm³ that give the coefficient the carriers' own sign, and leave the Fermi level within 0.5 eV of the gap.", "Doping only moves the Fermi level in the static crystal's bands, which is crude at 10²¹ per cm³. Phonon drag and polarons are left out, and whether the crystal can be so doped or so heated isn't calculated.", "The remaining notes are on the crystal's structure and ground state.", "The gap in r²SCAN is typically 20 to 30% too narrow, by our tests."], "caution": "Some of these results are doubtful; see the notes after them.", "structure": {"cell": {"a": 8.004, "c": 16.408}, "sites": [["Ba", "8c", 0.2456, 0.2456, 0], ["Ba", "8c", 0.2483, 0.2483, 0.2525], ["Hf", "2a", 0, 0, 0.6262], ["Ti", "2a", 0, 0, 0.1311], ["Ti", "2a", 0, 0, 0.3797], ["Ti", "2a", 0, 0, 0.877], ["Ti", "4b", 0, 0.5, 0.1319], ["Ti", "4b", 0, 0.5, 0.3809], ["O", "2a", 0, 0, 0.2435], ["O", "2a", 0, 0, 0.4927], ["O", "2a", 0, 0, 0.7496], ["O", "2a", 0, 0, 0.9913], ["O", "4b", 0, 0.5, 0.2432], ["O", "4b", 0, 0.5, 0.4914], ["O", "8d", 0.2488, 0, 0.3715], ["O", "8d", 0.2488, 0, 0.1221], ["O", "8d", 0.2513, 0, 0.8718], ["O", "8d", 0.2582, 0, 0.6202]], "relaxed_in": "r²SCAN", "starting_structure": "an ordered model of a disordered alloy, made by putting other elements into a structure from the Materials Project or the Crystallography Open Database and relaxing it with the learned potential PET-OMat"}, "values": {"net_doping_per_cm3": [1e+18, 1e+19, 1e+20, 1e+21], "seebeck_coefficient_microvolt_per_K": {"300 K": [-528, -330, -135, -20], "600 K": [-589, -391, -194, -47], "900 K": [-629, -430, -234, -80]}, "seebeck_coefficient_with_scattering_by_density_of_states_microvolt_per_K": {"300 K": [-522, -324, -130, 22], "600 K": [-580, -381, -183, 13], "900 K": [-608, -410, -210, -7]}, "seebeck_coefficient_by_axis_microvolt_per_K": {"a": {"300 K": [-528, -330, -135, -19], "600 K": [-589, -391, -194, -44], "900 K": [-628, -429, -232, -73]}, "c": {"300 K": [-444, -246, -59, null], "600 K": [-726, -538, -450, -378], "900 K": [-1046, -848, -650, null]}}, "conductivity_over_relaxation_time_1e18_per_ohm_m_s": {"300 K": [0.038, 0.38, 3.7, 28], "600 K": [0.036, 0.36, 3.5, 27], "900 K": [0.034, 0.34, 3.3, 25]}, "conductivity_over_relaxation_time_by_axis_1e18_per_ohm_m_s": {"a": {"300 K": [0.057, 0.56, 5.5, 42], "600 K": [0.054, 0.54, 5.3, 40], "900 K": [0.05, 0.5, 4.9, 36]}, "c": {"300 K": [9.1e-05, 0.00085, 0.0046, null], "600 K": [6.2e-05, 0.00061, 0.0057, 0.96], "900 K": [0.00028, 0.0029, 0.034, null]}}, "fermi_level_above_the_conduction_band_bottom_eV": {"300 K": [-0.1, -0.04, 0.04, 0.34], "600 K": [-0.25, -0.13, 0.01, 0.32], "900 K": [-0.41, -0.23, -0.03, 0.29]}, "conductivity_mass_in_electron_masses": {"300 K": [0.75, 0.75, 0.76, 1.0], "600 K": [0.78, 0.78, 0.8, 1.1], "900 K": [0.84, 0.84, 0.85, 1.1]}, "seebeck_mass_in_electron_masses": {"300 K": [1.3, 1.3, 1.1, 0.66], "600 K": [1.1, 1.0, 0.98, 0.8], "900 K": [0.95, 0.95, 0.92, 0.93]}, "highest_power_factor_over_relaxation_time_1e10_W_per_m_K2_s": {"300 K": 7.0, "600 K": 13, "900 K": 20}, "doping_at_that_power_factor_per_cm3": {"300 K": 7e+19, "600 K": 1e+20, "900 K": 2e+20}, "seebeck_coefficient_at_that_power_factor_microvolt_per_K": {"300 K": -170, "600 K": -171, "900 K": -168}, "gap_of_these_bands_eV": 2.25}, "ground_state": {"method": "r²SCAN", "program": "dft", "energy_above_hull_meV_per_atom": 6, "magnetic_order": "none"}, "notes_on_the_results": {"notes": ["The bands have a gap of 2.25 eV, against a gap of 2.25 eV without spin–orbit coupling.", "Within 0.3 eV of their bottom, the conduction bands have minima at Γ (one valley).", "The sums count the calculated bands' states within 1.2 eV of the band edges, with BoltzTraP2's limit on the Fermi function's argument (fd._FD_XMAX) set to 60. For the second set, our script finds the mean squared velocity at each energy in bins of 0.005 meV, on up to eight randomly shifted k-meshes.", "BoltzTraP2 interpolated the bands from 136 k-points that symmetry leaves distinct, and misses further points near the edges by about 1 meV. The crystal's lattice planes lie up to 8.2 Å apart, so each k-point near a band edge was put on a line of 12 across the zone, at right angles to those planes. As a check, the sums were repeated with lines of half as many, and with a Fourier series that is smoother from one line to the next, each time with other random shifts. That changes the given tables of Seebeck coefficients and conductivities by 5% or less, with a coefficient's size taken as at least 86 μV/K and at most 500. Any that it changes by over 5%, or doesn't give, is null, as is an axis's coefficient wherever its conductivity is. So is any mass or power factor that rests on one, or itself changes by over 10%, or whose best doping isn't settled.", "The values without an axis are for grains of all orientations side by side. It can conduct under 5% as well along c as it does at best, so the coefficient there is of little use."]}, "run_times": {"this_property": ["r²SCAN+SOC single point with band energies, 4 runs (40 atoms, 16 k-points): from 61 s (bands at 12 k-points) to 7.4 min (bands at 50 k-points) on 16 vCPUs, summing to 13 min.", "BoltzTraP2, band interpolation and Boltzmann transport, 3 runs (40 atoms, 62 bands): from 32 s to 33 s (both of those: 136 irreducible k-points) on 4 vCPUs (AMD EPYC), summing to 98 s.", "BoltzTraP2, band interpolation and search for valleys (40 atoms, 62 bands, 92 irreducible k-points): 2 s on 4 vCPUs (AMD EPYC).", "Together these used 3.6 vCPU-hours."]}}